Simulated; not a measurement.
{"formula": "C8H6AgN3", "space_group": "P2_1/c", "property": "relaxed structure and formation energy", "method": {"name": "r²SCAN+rVV10", "program": "dft", "known_error": "On molecular and organic crystals with hydrogen in our tests, none with a Hubbard U, it put 14 formation energies 0.1 eV per atom below their measured enthalpies, and made volumes 5% too small, on average. Its competing phases and elements may have used any of our builds. Put on one zero, their energies agreed within 0.13 meV per atom in nine of ten, but about one magnetic run in fifty ended in another state."}, "notes": ["The hull is built from a list of measured and predicted phases of these elements, in the same method. Most of those were relaxed by a learned potential and then loosely by DFT, which in a few left the potential's cell as it was.", "In our tests the cohesive energies of 22 transition metals missed by 0.4 eV per atom on average, and a compound carries its elements' errors in proportion.", "The formation energy leaves out zero-point energy, which matters with so much hydrogen.", "An organic compound can lie far above the hull and still keep, since its bonds change only over high barriers.", "The groups are judged by their atoms' distances, and leave out bonds to metals.", "A label such as C1 counts that element's sites, in the structure's order.", "The formation energy is relative to fcc Ag, graphite, N₂ molecules and H₂ molecules.", "Our list of phases has no other structure of this formula, so none was compared.", "The gap in r²SCAN+rVV10 is typically 20 to 30% too narrow, by our tests."], "values": {"formation_energy_eV_per_atom": 0.062, "energy_above_hull_meV_per_atom": 232, "cohesive_energy_eV_per_atom": 5.12, "band_gap_eV": 2.28, "gap_is_direct": false, "least_direct_gap_eV": 2.55, "density_g_per_cm3": 2.33, "volume_Å3_per_atom": 9.97, "magnetic_order": "none", "covalent_groups_of_non_metals_per_formula_unit": {"C8H6N3": 1}, "dimensions_of_bonding": 2, "is_polar": false, "nearest_neighbours_Å": {"C–H": 1.08, "C–N": 1.34, "C–C": 1.38, "Ag–N": 2.14}, "neighbours": {"Ag": "3 N (2 at 2.14 and 1 at 2.50 Å, the nearest two 157° apart) [AgN₃, with angles of 97, 103 and 157°]", "C1, C3, C5 and C6": "1 H at 1.08 to 1.09 Å, 1 N at 1.34 to 1.36 Å and 1 C at 1.38 Å (N–C–C 108 to 124°)", "C2 and C7": "1 H at 1.08 Å and 2 C at 1.38 to 1.40 Å (C–C–C 120°)", "C4": "3 C (2 at 1.40 and 1 at 1.45 Å)", "C8": "2 N at 1.36 Å and 1 C at 1.45 Å", "N1": "2 C at 1.34 Å (117° apart) and 1 Ag at 2.50 Å", "N2 and N3": "2 C at 1.36 Å (106° apart) and 1 Ag at 2.14 Å", "H1, H2, H3, H4, H5 and H6": "1 C at 1.08 to 1.09 Å"}, "lowest_mixture_of_other_formulas": [{"formula": "C", "share_of_atoms": 0.403}, {"formula": "NH3", "space_group": "P2_13", "share_of_atoms": 0.333, "formation_energy_eV_per_atom": -0.365, "structure_is_from": "the Materials Project"}, {"formula": "C3H6N6", "space_group": "P2_1/c", "share_of_atoms": 0.208, "formation_energy_eV_per_atom": -0.23}, {"formula": "Ag", "share_of_atoms": 0.056}], "energy_above_that_mixture_meV_per_atom": 232}, "structure": {"cell": {"a": 6.429, "b": 13.018, "c": 10.419, "beta": 124.6}, "sites": [["Ag", "4e", 0.0771, 0.0385, 0.2388], ["C", "4e", 0.0597, 0.2307, 0.8729], ["C", "4e", 0.16, 0.1556, 0.9867], ["C", "4e", 0.2131, 0.0627, 0.6477], ["C", "4e", 0.4147, 0.1274, 0.0634], ["C", "4e", 0.4334, 0.2486, 0.3984], ["C", "4e", 0.4353, 0.068, 0.6568], ["C", "4e", 0.4487, 0.6782, 0.485], ["C", "4e", 0.4746, 0.5488, 0.3169], ["N", "4e", 0.1912, 0.2207, 0.3276], ["N", "4e", 0.2376, 0.5109, 0.2478], ["N", "4e", 0.4003, 0.0022, 0.2367], ["H", "4e", 0.0394, 0.1186, 0.0146], ["H", "4e", 0.0422, 0.107, 0.5772], ["H", "4e", 0.1374, 0.753, 0.6861], ["H", "4e", 0.2504, 0.6613, 0.4318], ["H", "4e", 0.462, 0.7086, 0.1395], ["H", "4e", 0.4864, 0.1174, 0.5958]], "relaxed_in": "r²SCAN+rVV10", "before_relaxation": {"source": "a measured one from the Crystallography Open Database", "space_group": "P2_1/c", "cell": {"a": 6.45, "b": 13.595, "c": 10.374, "beta": 124.07}, "sites": [["Ag", "4e", 0.0576, 0.0436, 0.2334], ["C", "4e", 0.0491, 0.2322, 0.8749], ["C", "4e", 0.1468, 0.1574, 0.9841], ["C", "4e", 0.2366, 0.0555, 0.6559], ["C", "4e", 0.3978, 0.1303, 0.059], ["C", "4e", 0.4212, 0.2463, 0.4009], ["C", "4e", 0.4569, 0.06, 0.6641], ["C", "4e", 0.4642, 0.681, 0.4868], ["C", "4e", 0.4931, 0.5525, 0.3219], ["N", "4e", 0.1814, 0.2188, 0.3318], ["N", "4e", 0.2607, 0.5163, 0.2565], ["N", "4e", 0.3809, 0.009, 0.2305], ["H", "4e", 0.0428, 0.1243, 0.0082], ["H", "4e", 0.0929, 0.0953, 0.5918], ["H", "4e", 0.1214, 0.7497, 0.6723], ["H", "4e", 0.2928, 0.6655, 0.4409], ["H", "4e", 0.4818, 0.7139, 0.1292], ["H", "4e", 0.4911, 0.1036, 0.6066]]}}, "measured": ["Measured at 120 K: a = 6.450 Å, b = 13.595 Å, c = 10.374 Å and β = 124.07° (New Journal of Chemistry, 2013; COD 7053095). The relaxed volume is 4.8% smaller. In the measured cell, the relaxed fractional coordinates put every atom but H within 0.16 Å of its measured place, and every H within 0.32 Å. A measured place of H is often rough, above all where it was found with X-rays, which hardly see H and put it too near the atom that it is bonded to."], "notes_on_the_results": {"notes": ["DFT reaches this structure both by itself and after a learned potential has taken the relaxation's first steps. No distortion of lower symmetry was looked for, except any that an order of spins or orbitals brings, so the crystal may be unstable against one.", "The strongest bonds, judged by their lengths, form layers, and the shortest contact between those is C–H at 2.54 Å. Between atoms other than H it is C–C at 3.17 Å.", "No moments survive from a start with parallel spins.", "The band gap is indirect, from the zone-boundary point k = (0.5, 0, 0) to Γ. The least direct gap lies at a point near k = (0.5, 0.16, 0). Here k is in the reciprocal axes of the conventional cell."]}, "run_times": {"relaxation_and_ground_state": ["The learned potential PET-MAD, first guess at the structure, which DFT may not use (72 atoms): 44 s on 4 vCPUs (AMD EPYC).", "r²SCAN+rVV10 single point, 2 runs (72 atoms, 12 k-points, spin-polarised): 20 s each on 16 vCPUs (AMD EPYC).", "r²SCAN+rVV10 relaxation, 5 runs (72 atoms): from 16 s (12 k-points, 2 steps) to 56 s (12 k-points, 16 steps) on 16 vCPUs (AMD EPYC), summing to 2.6 min.", "r²SCAN+rVV10 single point with band energies, 3 runs (72 atoms, 12 k-points): from 23 s (bands at 21 k-points) to 33 s (bands at 37 k-points) on 16 vCPUs (AMD EPYC), summing to 80 s.", "Together these used 77 vCPU-minutes."]}}